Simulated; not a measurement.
{"material": "amorphous SiO₂/largely crystalline HfO₂ with an oxide layer of Mg", "family": "dipole layers between amorphous silica and largely crystalline hafnia", "design": {"dopant": "Mg", "codopant": null, "share": 50}, "added_cations_1e14_per_cm2": {"Mg": 7.26}, "method": "Learned potentials made this structure. NEP89 quenched the two films, and PET-MAD relaxed them, and then, with every mass set to 25 u, melted the middle of the stack at 5000 K, held it at 3200 K for 4.5 ps, cooled it to 1400 K in 9 ps and then to 100 K, and relaxed it. r²SCAN at 500 eV (PAW, Γ point, dipole correction) then relaxed it for up to 12 steps, towards 0.12 eV/Å. Atoms tagged 0 stayed where the potentials put them, and those tagged 2 moved as one body. A threshold shift is the vacuum step of a blank, which is the same stack with a layer of HfO₂, less this stack's.", "check_against_measurements": "This method missed its check: for six elements, differences between mean shifts were 0.32 V off, where 0.25 was allowed and predicting no change gives 0.44. That supports a large change's direction, and not its size. The other quantities are unchecked.", "limits": "There is no silicon channel, gate metal or fixed charge, and the layer was put at the interface by hand. The potentials have no explicit long-range electrostatics. PET-MAD's energies favour large dipoles more than r²SCAN's do, so it probably exaggerates differences between layers. The slab's free faces can set its gap.", "note": "This is one small glass. Its step scatters by about 0.8 V from glass to glass, so only the mean of many is a prediction. A state's shares are as the DFT code divides it among the atoms, and another division would give other shares.", "caution": "Some of these results are doubtful; see the notes after them.", "zero_of_the_shifts": "The blank only adds HfO₂ to HfO₂, which should shift nothing, yet its vacuum step lies 0.26 ± 0.05 V from that of the stack with no layer, for an unknown cause. So the zero of these shifts is unsure by about that much, and those from the blank were mostly more negative than the measured ones.", "threshold_shift_of_all_cells_V": {"mean": -0.404, "standard_error": 0.085, "cells": 128, "mean_from_the_stack_with_no_layer": -0.139}, "r2SCAN": {"vacuum_step_hafnia_less_silica_eV": -0.963, "slab_gap_eV": 3.835, "highest_filled_state_shares": {"Si": 0.02, "O": 0.94, "Hf": 0.03, "Mg": 0.01}, "lowest_empty_state_shares": {"Si": 0.16, "O": 0.51, "Hf": 0.3, "Mg": 0.04}, "threshold_shift_V": -1.058, "largest_force_left_eV_per_angstrom": 0.071, "dopants": {"Mg": {"effective_coordination_number": 4.33, "oxygen_bond_angstrom": 2.017, "share_of_its_oxygens_on_Si": 0.4, "share_of_its_oxygens_on_Hf": 0.73}}, "Si_O_Si_bridges": 41, "oxygens_on_one_Si": 13, "O_O_bonds": 0}, "structure_from_the_learned_potentials": {"cell_angstrom": [10.5, 10.5, 28.0], "elements": "Si O O Si O O Si O O O O O O O O O O O Si Si O Si O O O O Si Si O O Si O O Si Si O Si O Si Si O O O O Si Si O O O O O O O Si Si O O O Si Si Si O O Si O O O Si O O O Si O Hf Hf O Hf O O O Hf O O Hf O O O O O O Hf Hf Hf O O O O Hf O Hf Hf O O Hf Hf O O Hf O Hf Hf O Hf O Hf O Hf O O O O O Hf O O Hf O O O Hf O O O O O O O O O O O Hf O Hf O Mg O O O O O Mg O Mg Mg Mg Mg Mg Mg O", "tags": "1101100101110010011011110110010001000101000001111001001000110110100010101112221221122122211212112222111212211222211211112211221211212112212211121111111111111111", "positions_angstrom": [[3.58, 10.182, 11.545], [3.294, 6.655, 9.837], [6.627, 9.704, 5.423], [9.049, 2.55, 11.539], [7.525, 4.532, 15.285], [6.718, 4.893, 7.617], [4.509, 2.993, 8.33], [5.907, 2.862, 9.109], [7.6, 8.615, 7.714], [8.353, 3.771, 12.456], [5.693, 3.432, 12.171], [6.434, 8.031, 10.203], [5.556, 5.339, 5.279], [1.045, 4.351, 5.94], [3.942, 9.882, 9.944], [8.348, 3.036, 8.28], [1.243, 9.675, 5.554], [7.24, 4.726, 10.266], [1.895, 6.505, 10.692], [0.204, 8.68, 6.33], [3.797, 8.666, 12.205], [6.057, 10.396, 14.232], [4.389, 0.965, 12.009], [0.964, 7.777, 10.251], [4.457, 6.346, 7.399], [6.168, 9.585, 12.855], [2.996, 7.635, 13.282], [7.862, 9.688, 6.499], [9.864, 2.401, 6.243], [1.304, 5.03, 10.303], [4.021, 10.445, 8.439], [7.293, 3.114, 5.832], [2.915, 6.08, 5.306], [0.857, 3.514, 9.87], [3.371, 5.82, 8.462], [4.822, 3.277, 6.75], [7.117, 3.914, 8.86], [7.898, 1.606, 11.019], [1.555, 5.878, 6.196], [6.914, 4.438, 11.892], [3.652, 4.265, 8.879], [3.831, 10.454, 5.319], [1.917, 5.953, 7.777], [3.85, 1.557, 8.529], [6.113, 4.17, 6.278], [0.936, 0.981, 11.23], [4.283, 6.836, 13.943], [6.597, 5.847, 12.708], [10.263, 1.598, 12.207], [1.891, 1.73, 6.172], [5.171, 9.845, 7.458], [1.675, 2.289, 10.583], [8.015, 0.734, 6.988], [0.844, 2.901, 6.676], [7.939, 8.431, 15.453], [9.223, 9.119, 5.822], [2.683, 10.059, 7.604], [0.941, 3.118, 8.29], [0.124, 8.961, 9.545], [7.609, 8.42, 9.302], [2.395, 0.167, 6.117], [2.202, 6.597, 12.263], [6.97, 7.183, 15.232], [8.362, 2.306, 6.809], [0.302, 10.474, 10.075], [4.749, 7.971, 5.4], [0.517, 7.113, 5.938], [4.431, 6.442, 5.785], [9.058, 8.564, 9.901], [0.293, 8.938, 7.937], [9.844, 3.391, 10.389], [5.069, 9.499, 5.858], [0.181, 9.132, 17.073], [6.577, 1.992, 18.521], [9.314, 0.435, 17.151], [3.826, 9.074, 20.901], [4.944, 7.326, 21.19], [6.308, 0.323, 22.662], [2.296, 2.77, 16.635], [3.825, 5.579, 20.902], [4.941, 0.324, 21.187], [5.334, 5.651, 16.89], [10.427, 3.87, 19.057], [7.607, 9.068, 22.291], [3.826, 2.076, 20.9], [0.416, 7.312, 19.014], [9.076, 5.572, 20.902], [6.353, 2.068, 20.704], [8.751, 0.318, 22.713], [10.397, 2.188, 17.15], [6.476, 5.57, 18.646], [2.358, 9.073, 22.295], [1.18, 5.417, 18.583], [3.502, 3.826, 22.714], [2.489, 3.816, 18.913], [7.558, 3.871, 18.579], [8.751, 3.817, 22.712], [4.941, 3.827, 21.188], [8.756, 7.32, 22.719], [7.604, 2.068, 22.288], [4.249, 10.431, 17.168], [7.791, 7.106, 18.707], [2.529, 0.565, 18.315], [2.356, 2.075, 22.29], [5.722, 5.64, 14.727], [1.06, 3.825, 22.664], [9.078, 9.068, 20.901], [1.408, 9.291, 18.588], [2.006, 8.303, 14.294], [10.195, 7.32, 21.193], [10.191, 3.82, 21.188], [1.107, 9.063, 20.711], [7.606, 5.569, 22.291], [10.492, 0.374, 18.993], [6.758, 8.935, 18.638], [3.508, 7.327, 22.721], [1.362, 2.188, 18.545], [5.08, 3.897, 18.989], [5.126, 2.048, 17.086], [5.243, 0.248, 19.006], [6.354, 9.066, 20.707], [6.314, 7.32, 22.664], [9.211, 5.503, 15.06], [9.827, 5.592, 16.967], [6.31, 3.823, 22.662], [2.356, 5.575, 22.294], [5.511, 8.864, 17.156], [1.103, 2.068, 20.706], [7.78, 0.264, 18.663], [0.953, 2.318, 15.098], [6.354, 5.57, 20.706], [2.382, 2.262, 13.89], [1.104, 5.569, 20.708], [10.431, 0.508, 15.276], [10.403, 4.031, 14.753], [3.502, 0.326, 22.712], [9.075, 2.067, 20.898], [2.724, 5.756, 17.346], [1.064, 7.319, 22.669], [1.06, 0.325, 22.663], [7.864, 1.963, 16.815], [3.881, 3.957, 17.243], [5.183, 7.243, 19.135], [10.192, 0.319, 21.189], [4.736, 10.349, 15.2], [6.257, 1.456, 11.92], [8.234, 8.878, 17.012], [2.01, 10.481, 11.887], [4.782, 3.877, 15.095], [2.975, 8.78, 17.506], [7.47, 9.895, 14.968], [0.506, 9.106, 15.084], [6.236, 1.507, 13.97], [4.248, 2.517, 13.432], [9.124, 3.634, 17.514], [9.471, 7.476, 17.676], [6.524, 2.698, 15.488], [4.146, 7.251, 17.409], [5.803, 7.848, 12.106], [9.385, 7.754, 14.953]]}, "structure_after_r2SCAN": {"cell_angstrom": [10.5, 10.5, 28.0], "elements": "Si O O Si O O Si O O O O O O O O O O O Si Si O Si O O O O Si Si O O Si O O Si Si O Si O Si Si O O O O Si Si O O O O O O O Si Si O O O Si Si Si O O Si O O O Si O O O Si O Hf Hf O Hf O O O Hf O O Hf O O O O O O Hf Hf Hf O O O O Hf O Hf Hf O O Hf Hf O O Hf O Hf Hf O Hf O Hf O Hf O O O O O Hf O O Hf O O O Hf O O O O O O O O O O O Hf O Hf O Mg O O O O O Mg O Mg Mg Mg Mg Mg Mg O", "tags": "1101100101110010011011110110010001000101000001111001001000110110100010101112221221122122211212112222111212211222211211112211221211212112212211121111111111111111", "positions_angstrom": [[3.718, 10.126, 11.519], [3.336, 6.66, 9.829], [6.627, 9.704, 5.423], [9.177, 2.412, 11.461], [7.905, 4.435, 15.09], [6.718, 4.893, 7.617], [4.509, 2.993, 8.33], [5.9, 2.884, 9.13], [7.6, 8.615, 7.714], [8.475, 3.596, 12.396], [5.862, 3.366, 12.016], [6.492, 7.803, 10.128], [5.556, 5.339, 5.279], [1.045, 4.351, 5.94], [3.996, 9.836, 9.911], [8.348, 3.036, 8.28], [1.243, 9.675, 5.554], [7.396, 4.72, 10.219], [1.969, 6.464, 10.71], [0.204, 8.68, 6.33], [3.969, 8.609, 12.131], [6.399, 10.291, 13.965], [4.558, 0.902, 11.925], [0.982, 7.698, 10.267], [4.457, 6.346, 7.399], [6.409, 9.52, 12.561], [3.295, 7.535, 13.22], [7.862, 9.688, 6.499], [9.864, 2.401, 6.243], [1.4, 4.979, 10.336], [4.021, 10.445, 8.439], [7.293, 3.114, 5.832], [2.915, 6.08, 5.306], [0.96, 3.468, 9.874], [3.371, 5.82, 8.462], [4.822, 3.277, 6.75], [7.117, 3.914, 8.86], [8.072, 1.482, 10.836], [1.555, 5.878, 6.196], [7.109, 4.342, 11.807], [3.652, 4.265, 8.879], [3.831, 10.454, 5.319], [1.917, 5.953, 7.777], [3.85, 1.557, 8.529], [6.113, 4.17, 6.278], [1.079, 0.908, 11.207], [4.671, 6.76, 13.702], [6.909, 5.755, 12.611], [10.39, 1.504, 12.168], [1.891, 1.73, 6.172], [5.171, 9.845, 7.458], [1.787, 2.217, 10.53], [8.015, 0.734, 6.988], [0.844, 2.901, 6.676], [8.364, 8.351, 15.18], [9.223, 9.119, 5.822], [2.683, 10.059, 7.604], [0.941, 3.118, 8.29], [0.164, 8.899, 9.549], [7.653, 8.32, 9.279], [2.395, 0.167, 6.117], [2.353, 6.55, 12.269], [7.448, 7.045, 15.046], [8.362, 2.306, 6.809], [0.422, 10.393, 10.081], [4.749, 7.971, 5.4], [0.517, 7.113, 5.938], [4.431, 6.442, 5.785], [9.091, 8.522, 9.887], [0.293, 8.938, 7.937], [9.956, 3.336, 10.38], [5.069, 9.499, 5.858], [0.659, 9.06, 16.833], [7.087, 1.919, 18.257], [9.804, 0.359, 16.936], [4.416, 8.983, 20.638], [5.534, 7.235, 20.927], [6.898, 0.232, 22.399], [2.731, 2.73, 16.369], [4.415, 5.488, 20.639], [5.531, 0.234, 20.924], [5.806, 5.558, 16.683], [10.966, 3.802, 18.78], [8.197, 8.977, 22.028], [4.416, 1.986, 20.637], [0.934, 7.226, 18.746], [9.666, 5.481, 20.639], [6.943, 1.978, 20.441], [9.341, 0.228, 22.45], [10.863, 2.112, 16.914], [7.025, 5.483, 18.39], [2.948, 8.982, 22.032], [1.721, 5.335, 18.34], [4.092, 3.736, 22.451], [3.026, 3.718, 18.668], [8.096, 3.786, 18.329], [9.341, 3.726, 22.449], [5.531, 3.736, 20.925], [9.346, 7.23, 22.456], [8.194, 1.977, 22.025], [4.737, 10.342, 16.94], [8.32, 7.03, 18.408], [3.022, 0.489, 18.003], [2.946, 1.984, 22.027], [6.113, 5.537, 14.58], [1.65, 3.734, 22.401], [9.668, 8.977, 20.638], [1.91, 9.206, 18.33], [2.436, 8.177, 14.353], [10.785, 7.229, 20.93], [10.781, 3.729, 20.926], [1.697, 8.973, 20.448], [8.196, 5.478, 22.028], [11.032, 0.306, 18.749], [7.272, 8.855, 18.366], [4.098, 7.236, 22.458], [1.867, 2.11, 18.274], [5.633, 3.792, 18.735], [5.613, 1.952, 16.834], [5.781, 0.153, 18.747], [6.944, 8.976, 20.444], [6.904, 7.23, 22.401], [9.561, 5.461, 14.824], [10.254, 5.537, 16.684], [6.9, 3.732, 22.399], [2.946, 5.484, 22.031], [6.021, 8.784, 16.888], [1.693, 1.978, 20.443], [8.307, 0.182, 18.428], [1.3, 2.28, 14.865], [6.944, 5.479, 20.443], [2.658, 2.281, 13.602], [1.694, 5.478, 20.445], [10.816, 0.445, 15.03], [10.716, 3.966, 14.503], [4.092, 0.235, 22.449], [9.665, 1.977, 20.635], [3.233, 5.676, 17.096], [1.654, 7.229, 22.406], [1.65, 0.234, 22.4], [8.335, 1.865, 16.552], [4.371, 3.852, 17.015], [5.743, 7.158, 18.876], [10.782, 0.228, 20.926], [5.1, 10.235, 14.957], [6.422, 1.345, 11.707], [8.715, 8.838, 16.711], [2.151, 10.42, 11.892], [5.169, 3.784, 14.896], [3.501, 8.677, 17.339], [7.821, 9.749, 14.624], [0.872, 9.06, 14.838], [6.588, 1.4, 13.731], [4.535, 2.484, 13.29], [9.63, 3.584, 17.24], [9.989, 7.417, 17.395], [6.985, 2.576, 15.226], [4.655, 7.165, 17.198], [5.958, 7.708, 12.043], [9.807, 7.696, 14.647]]}, "notes_on_the_results": {"known_limit": "The melt's height was fixed by an assumed volume for each oxide, mostly near its crystal's, so the added thickness largely repeats that input, and says little about which volumes suit a glass. Also, the blank's own HfO₂ opens about two Si–O–Si bridges a cell, and leaves about four more oxygens on one Si, so a gain in bridges against the blank needn't mean that a layer makes any. "}, "run_times": ["melt and quench of 2 cells with the learned potential PET-MAD, 64 runs (160 atoms): 1,959 to 4,689 s each on 4 vCPUs (AMD EPYC, Intel Xeon).", "r²SCAN relaxation, 128 runs (160 atoms): 95 to 532 s each on 16 vCPUs (AMD EPYC, Intel Xeon).", "HSE06 single point, 4 runs (160 atoms): 400 to 609 s each on 16 vCPUs (AMD EPYC, Intel Xeon)."]}